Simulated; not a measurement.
{"film": "amorphous InGaZnO₄ (cooled at 3 K/ps)", "defect": "none", "method": "Plane-wave PAW DFT in VASP 6.6.1, with the potentials In_d, Ga_d_GW, Zn, O and H, at 450 eV, in a periodic amorphous cell of about 72 metal atoms, made self-consistent at the one k-point (¼, ¼, ¼). Each run begins with a rough one in PBEsol, which in a charged cell gives a BRMIX warning, as it starts from neutral atoms. Every run is a single point at a structure that r²SCAN relaxed in our DFT code, in a cell that a learned potential had quenched. r²SCAN and LAK are meta-GGAs, and HSE06 is a screened hybrid. A quadrupole coupling, as NMR sees it, is C_Q = eQV_zz/h, where V_zz is the largest principal value in size of the electric field gradient at the nucleus, with the atoms at rest and no spin. η is that tensor's asymmetry, from 0 to 1, and near 1 the sign of C_Q means little. Q is 2.85783 for ²H, −25.58 for ¹⁷O, 772 for ¹¹⁵In, 107 for ⁷¹Ga and 122 for ⁶⁷Zn, in mb (Pyykkö, Mol. Phys. 116, 1328, 2018), the last good to 8%. The cores are frozen, so their polarisation is left out. Semicore r²SCAN frees the s and p shells under the metals' d shells, with their _sv_GW potentials at 520 eV. In, Ga and Zn count as bonded to O within 2.65, 2.35 and 2.5 Å, and to H within 2.45, 2.2 and 2.25, and H to O within 1.3.", "film's_making": "The film is modelled by 8 cubic, periodic and stoichiometric cells of 168 atoms, with no surface and no hydrogen of their own. A learned potential cooled each from a melt, at 3 K/ps from 1,900 to 700 K, at no pressure. r²SCAN relaxed the cells to zero pressure, though a cube keeps a shear stress of about 1 GPa, and aged them: it put a vacancy (neutral, and +2) or a proton at each O, or a hydride beside each metal atom, relaxed, undid that and relaxed again, and kept any form that was over 0.04 eV lower with no O–O or metal–metal bond. A wider search can still find lower ones. A sputtered or ALD film isn't made so, and its structure may differ.", "known_errors": "Against PySCF's r²SCAN with all electrons in 11 small molecules, the gradients at In, Ga and Zn were on average 10 to 12% too small with the usual potentials, and 2 to 4% with semicore ones, which free the next s and p shells. With either they were about 4% too small at O, and 3% too large at H. In four cells of amorphous InGaZnO₄, semicore potentials raised In's by 10%, Ga's by 9% and Zn's by 4%. No value here is corrected for that. In five defects' cells with the usual potentials, a cutoff of 600 eV or four k-points moved an element's in r²SCAN by under 1% on average. No larger cell was tried, and no second code has repeated a film.", "lab_check": "Against seven measured couplings of Zn, Ga and O in crystalline oxides and hydroxides, r²SCAN's median miss was 20%, which misses our bar of 15%, LAK's 20% and HSE06's 18%. r²SCAN's were 20 to 26% too small at three Ga, 43% at the one Zn, and up to 17% too large at three O. With semicore potentials, which we tried afterwards, its median miss was 18%. We found none at In or H, or in a film.", "series": "Quadrupole couplings: perfect cells of amorphous InGaZnO₄ (cooled at 3 K/ps)", "cell": {"name": "cell 2", "atoms": "In24 Ga24 Zn24 O96", "side_Å": 12.95, "film's_density_g/cm³": 5.88}, "¹¹⁵In": {"columns": "the atom (and its neighbours), its shortest and longest bonds in Å, C_Q in MHz in r²SCAN, LAK, HSE06 and semicore r²SCAN, and η in r²SCAN", "rows": ["0 (6 O) 2.05 2.56 316 313 330 343 0.28", "1 (6 O) 2.13 2.22 -120 -118 -127 -129 0.44", "2 (5 O) 2.06 2.23 237 232 250 263 0.92", "3 (5 O) 2.03 2.22 -121 -121 -129 -122 0.10", "4 (5 O) 2.05 2.33 -183 -180 -191 -192 0.85", "5 (6 O) 2.06 2.23 -170 -169 -178 182 0.92", "6 (5 O) 2.08 2.19 -139 -137 -146 -151 0.81", "7 (4 O) 2.02 2.18 -408 -405 -434 -437 0.25", "8 (5 O) 2.07 2.16 147 146 156 173 0.73", "9 (5 O) 2.00 2.28 -333 -331 -352 -354 0.25", "10 (6 O) 2.07 2.31 -232 -230 -244 -246 0.61", "11 (6 O) 2.07 2.51 -273 -273 -288 -292 0.63", "12 (5 O) 2.06 2.26 -218 -216 -231 -239 0.83", "13 (5 O) 2.06 2.30 -279 -278 -296 -292 0.39", "14 (6 O) 2.09 2.31 -183 -182 -194 -191 0.58", "15 (6 O) 2.08 2.32 184 183 193 187 0.63", "16 (6 O) 2.06 2.45 225 224 236 243 0.76", "17 (6 O) 2.07 2.25 -139 -138 -146 -143 0.89", "18 (5 O) 2.07 2.24 -200 -198 -213 -214 0.42", "19 (6 O) 2.12 2.28 137 135 146 156 0.98", "20 (5 O) 2.04 2.43 226 224 239 231 0.89", "21 (7 O) 2.14 2.43 -147 -145 -154 -159 0.94", "22 (6 O) 2.14 2.34 197 195 207 222 0.40", "23 (4 O) 2.01 2.12 -297 -293 -319 -326 0.86"], "mean_size_of_C_Q_MHz": {"all": {"r²SCAN": 213, "LAK": 211, "HSE06": 225, "semicore r²SCAN": 229}, "the 10 with 5 O": {"r²SCAN": 208, "LAK": 206, "HSE06": 220, "semicore r²SCAN": 223}, "the 11 with 6 O": {"r²SCAN": 198, "LAK": 196, "HSE06": 208, "semicore r²SCAN": 212}}}, "⁷¹Ga": {"columns": "the atom (and its neighbours), its shortest and longest bonds in Å, C_Q in MHz in r²SCAN, LAK, HSE06 and semicore r²SCAN, and η in r²SCAN", "rows": ["24 (4 O) 1.84 1.88 -13.3 -13.3 -13.9 -14.2 0.77", "25 (4 O) 1.79 1.91 -12.2 12.2 12.7 13.5 1.00", "26 (4 O) 1.81 1.89 9.0 8.8 9.2 10.0 0.86", "27 (4 O) 1.83 1.88 22.9 22.8 23.6 25.2 0.16", "28 (4 O) 1.83 1.87 9.8 9.7 10.1 10.6 0.65", "29 (5 O) 1.92 2.01 29.3 29.5 30.3 32.0 0.12", "30 (4 O) 1.82 1.93 15.6 15.6 16.3 16.9 0.48", "31 (4 O) 1.84 1.87 10.3 10.2 10.6 11.2 0.22", "32 (4 O) 1.80 1.88 -14.6 -14.4 -15.3 -15.6 0.49", "33 (4 O) 1.85 1.93 33.3 33.5 34.2 36.2 0.28", "34 (4 O) 1.81 1.92 27.4 27.4 28.2 29.9 0.24", "35 (5 O) 1.80 2.15 13.5 13.7 13.9 14.0 0.43", "36 (4 O) 1.81 1.88 18.4 18.6 19.3 20.0 0.62", "37 (4 O) 1.81 1.97 26.0 26.2 27.0 27.8 0.75", "38 (4 O) 1.80 1.94 18.7 18.7 19.5 20.5 0.45", "39 (4 O) 1.81 1.97 -26.6 -26.7 -27.9 -29.1 0.87", "40 (4 O) 1.81 1.93 -16.5 -16.6 -17.0 -17.9 0.86", "41 (4 O) 1.80 1.90 -15.1 -15.2 -15.8 -16.7 0.43", "42 (4 O) 1.82 1.87 12.5 12.4 12.9 13.3 0.57", "43 (4 O) 1.82 1.90 -17.2 17.2 -18.0 -19.1 0.99", "44 (4 O) 1.80 1.89 19.1 19.1 19.8 20.5 0.64", "45 (4 O) 1.81 1.92 -16.4 -16.5 -17.2 -17.6 0.67", "46 (5 O) 1.85 2.22 -17.6 -17.7 -18.3 -19.4 0.56", "47 (4 O) 1.83 1.89 -6.1 -6.1 -6.4 -6.9 0.55"], "mean_size_of_C_Q_MHz": {"all": {"r²SCAN": 17.6, "LAK": 17.6, "HSE06": 18.2, "semicore r²SCAN": 19.1}, "the 21 with 4 O": {"r²SCAN": 17.2, "LAK": 17.2, "HSE06": 17.8, "semicore r²SCAN": 18.7}, "the 3 with 5 O": {"r²SCAN": 20.1, "LAK": 20.3, "HSE06": 20.8, "semicore r²SCAN": 21.8}}}, "⁶⁷Zn": {"columns": "the atom (and its neighbours), its shortest and longest bonds in Å, C_Q in MHz in r²SCAN, LAK, HSE06 and semicore r²SCAN, and η in r²SCAN", "rows": ["48 (4 O) 1.88 2.22 32.6 33.1 33.5 32.9 0.78", "49 (4 O) 1.86 2.09 -26.6 -26.8 -27.8 -27.1 0.81", "50 (4 O) 1.87 2.13 27.7 28.1 28.3 28.0 0.49", "51 (4 O) 1.92 2.06 -20.0 -20.3 -21.4 -20.6 0.73", "52 (5 O) 1.96 2.40 -27.1 -27.7 -28.0 -28.7 0.58", "53 (4 O) 1.94 1.97 -12.8 -13.1 -13.5 -14.1 0.63", "54 (4 O) 1.94 1.99 20.2 20.6 20.5 20.6 0.54", "55 (4 O) 1.89 2.09 21.4 21.6 21.9 21.5 0.73", "56 (4 O) 1.95 2.07 -19.6 -20.0 -20.3 -21.4 0.80", "57 (4 O) 1.89 2.07 -22.7 -23.0 -23.7 -22.1 0.18", "58 (4 O) 1.90 1.97 -13.7 -13.8 -14.4 -13.6 0.14", "59 (4 O) 1.92 2.09 23.0 23.5 23.6 23.5 0.12", "60 (4 O) 1.91 2.02 -19.5 -19.7 -20.5 -20.7 0.59", "61 (4 O) 1.99 2.14 -6.8 -7.0 -7.1 -7.7 0.69", "62 (4 O) 1.93 2.13 22.1 22.4 22.3 23.0 0.51", "63 (5 O) 1.92 2.29 -24.9 -25.3 -25.8 -25.9 0.98", "64 (4 O) 1.93 2.13 24.1 24.7 24.7 25.3 0.69", "65 (5 O) 1.98 2.26 15.4 15.8 15.6 16.3 0.76", "66 (4 O) 1.89 2.15 -31.6 -31.9 -33.2 -32.1 0.84", "67 (4 O) 1.91 2.05 -17.8 -18.0 -18.8 -18.0 0.49", "68 (4 O) 1.91 2.04 18.5 18.9 19.0 18.9 0.36", "69 (5 O) 1.95 2.38 -26.0 -26.4 -27.3 -27.7 0.32", "70 (4 O) 1.97 1.99 -6.3 -6.4 -6.5 -6.8 0.23", "71 (4 O) 1.93 2.03 14.3 14.5 14.7 15.1 0.63"], "mean_size_of_C_Q_MHz": {"all": {"r²SCAN": 20.6, "LAK": 20.9, "HSE06": 21.3, "semicore r²SCAN": 21.3}, "the 20 with 4 O": {"r²SCAN": 20.1, "LAK": 20.4, "HSE06": 20.8, "semicore r²SCAN": 20.7}, "the 4 with 5 O": {"r²SCAN": 23.3, "LAK": 23.8, "HSE06": 24.2, "semicore r²SCAN": 24.6}}}, "¹⁷O": {"columns": "the atom (and its neighbours), its shortest and longest bonds in Å, C_Q in MHz in r²SCAN, LAK, HSE06 and semicore r²SCAN, and η in r²SCAN", "rows": ["72 (GaZn3) 1.90 2.07 3.22 3.11 3.24 3.21 0.55", "73 (InGaZn) 1.82 2.06 3.68 3.39 3.87 3.69 0.15", "74 (In2Ga) 1.82 2.21 4.74 4.35 4.97 4.75 0.75", "75 (In2Ga) 1.84 2.16 4.81 4.46 5.08 4.82 0.43", "76 (InGa2Zn) 1.82 2.40 3.70 3.53 3.70 3.69 0.48", "77 (In3Ga) 1.97 2.31 -2.26 -2.16 -2.37 -2.27 0.53", "78 (In3Ga) 1.88 2.31 -2.92 -2.78 -3.04 -2.92 0.58", "79 (Ga2Zn) 1.81 1.94 5.68 5.44 5.80 5.69 0.86", "80 (Ga2Zn) 1.84 1.94 4.71 -4.41 4.93 4.72 0.97", "81 (InGaZn) 1.81 2.18 3.19 3.02 3.27 3.18 0.91", "82 (In2GaZn) 1.88 2.26 -2.98 -2.90 -3.08 -2.99 0.63", "83 (In2Zn2) 1.91 2.56 3.48 3.23 3.69 3.48 0.94", "84 (In2GaZn) 1.89 2.43 2.80 2.70 2.84 2.79 0.67", "85 (InGaZn) 1.80 2.16 4.94 4.61 5.15 4.94 0.32", "86 (In2Ga) 1.82 2.16 4.29 3.90 4.54 4.29 0.18", "87 (In3Ga) 1.89 2.28 -2.47 -2.43 -2.48 -2.47 0.49", "88 (In2GaZn) 1.85 2.29 4.40 4.06 4.62 4.41 0.54", "89 (InGaZn) 1.88 2.20 4.07 3.86 4.20 4.07 0.72", "90 (Ga2Zn) 1.88 1.97 4.81 4.54 4.95 4.82 0.60", "91 (Ga2Zn2) 1.87 2.13 -2.96 -2.81 -3.11 -2.98 0.17", "92 (In2Zn) 1.99 2.05 4.17 3.80 4.40 4.16 0.74", "93 (InGa2) 1.85 2.10 6.06 5.72 6.25 6.07 0.05", "94 (GaZn2) 1.83 1.95 4.91 4.69 5.01 4.90 0.35", "95 (GaZn2) 1.85 1.93 3.94 3.66 4.13 3.94 0.53", "96 (In3Ga) 1.87 2.43 -2.65 -2.43 -2.77 -2.64 0.82", "97 (In2Zn) 1.95 2.09 4.86 4.58 4.99 4.84 0.53", "98 (In2Ga) 1.83 2.14 5.66 5.23 5.89 5.65 0.49", "99 (Ga3) 1.86 1.93 6.36 5.90 6.57 6.37 0.18", "100 (InGa2) 1.86 2.14 5.60 5.27 5.80 5.61 0.31", "101 (In3Ga) 1.91 2.23 -2.40 -2.36 -2.42 -2.40 0.52", "102 (In2Zn2) 1.96 2.41 2.57 2.45 2.58 2.54 0.41", "103 (InGaZn2) 1.86 2.51 -1.98 -1.87 -2.07 -2.00 0.83", "104 (In2Ga) 1.85 2.17 4.17 3.88 4.37 4.17 0.34", "105 (In3) 2.07 2.18 5.25 4.76 5.56 5.25 0.51", "106 (InGaZn2) 1.93 2.26 1.65 1.55 1.79 1.67 0.83", "107 (In3) 2.12 2.23 4.50 4.20 4.76 4.50 0.65", "108 (Ga3) 1.90 1.92 6.29 5.91 6.49 6.30 0.48", "109 (In3Zn) 1.99 2.21 -1.80 -1.69 -1.88 -1.78 0.89", "110 (GaZn3) 1.81 2.09 -3.18 3.00 -3.36 -3.19 0.99", "111 (InGa2) 1.81 2.06 4.84 4.50 5.07 4.86 0.59", "112 (In2Ga) 1.85 2.13 5.97 5.55 6.22 5.98 0.10", "113 (InGaZn2) 1.87 2.24 -2.97 -2.87 -3.02 -2.97 0.88", "114 (In2Ga) 1.81 2.19 4.34 3.93 4.59 4.35 0.54", "115 (InGaZn2) 1.92 2.31 1.74 1.66 1.87 1.76 0.75", "116 (In2Zn2) 1.86 2.22 -2.40 -2.25 -2.49 -2.38 0.70", "117 (InGaZn2) 1.93 2.20 2.04 1.89 2.13 2.04 0.63", "118 (GaZn3) 1.95 2.18 -2.87 -2.79 -2.93 -2.85 0.61", "119 (In2Ga) 1.93 2.21 4.73 4.43 4.93 4.73 0.64", "120 (InGaZn2) 1.83 2.17 3.28 3.00 3.46 3.28 0.65", "121 (InGaZn) 1.80 2.06 4.02 3.70 4.25 4.04 0.40", "122 (GaZn2) 1.80 1.92 3.90 3.61 4.05 3.90 0.28", "123 (InGaZn) 1.82 2.03 5.42 4.96 5.66 5.41 0.37", "124 (InGa2Zn) 1.87 2.30 -3.90 -3.68 -4.04 -3.91 0.68", "125 (In2GaZn) 1.88 2.22 2.80 2.56 2.99 2.80 0.57", "126 (In2Ga) 1.81 2.15 5.82 5.39 6.09 5.82 0.18", "127 (InGaZn) 1.84 2.07 4.32 3.97 4.48 4.33 0.39", "128 (In2GaZn) 1.83 2.26 3.89 3.68 4.03 3.87 0.70", "129 (InGa2) 1.86 2.19 5.78 5.44 5.97 5.79 0.48", "130 (In2GaZn) 1.93 2.22 2.38 2.10 2.61 2.39 0.51", "131 (In2Ga) 1.82 2.16 5.30 4.92 5.53 5.30 0.52", "132 (In3Zn) 2.03 2.20 -2.36 -2.26 -2.49 -2.34 0.51", "133 (In3Zn) 1.95 2.32 1.31 1.28 1.33 1.31 0.55", "134 (InGa2Zn) 1.89 2.22 -1.96 -1.96 -1.97 -1.96 0.46", "135 (In2Zn) 1.94 2.08 5.05 4.69 5.25 5.04 0.59", "136 (InGaZn) 1.81 2.04 5.86 5.58 6.01 5.85 0.20", "137 (InGaZn2) 1.94 2.20 -1.71 -1.55 -1.87 -1.71 0.81", "138 (InGa2) 1.83 2.23 4.30 3.94 4.57 4.32 0.70", "139 (InGaZn) 1.91 2.13 -2.91 -2.81 -2.96 -2.92 0.92", "140 (In3Zn) 1.95 2.45 -2.74 -2.64 -2.75 -2.73 0.38", "141 (In2Ga) 1.85 2.16 -3.81 -3.61 -3.96 -3.80 0.84", "142 (InGaZn) 1.87 2.04 5.73 5.30 5.96 5.73 0.27", "143 (InGa2) 1.84 2.15 5.08 4.76 5.31 5.10 0.53", "144 (GaZn2) 1.83 1.95 4.76 4.36 4.98 4.77 0.17", "145 (InGa2) 1.84 2.19 5.36 5.00 5.54 5.37 0.70", "146 (InGaZn2) 1.86 2.23 3.20 3.02 3.28 3.20 0.74", "147 (InGaZn) 1.83 2.12 3.50 3.28 3.65 3.50 0.37", "148 (In2Ga) 1.83 2.12 5.61 5.22 5.85 5.61 0.53", "149 (InZn3) 1.96 2.18 -2.50 -2.37 -2.62 -2.49 0.85", "150 (In3) 2.06 2.09 4.45 4.00 4.78 4.46 0.23", "151 (InGa2) 1.80 2.25 5.38 5.03 5.60 5.40 0.94", "152 (Ga2Zn2) 1.93 2.16 3.37 3.19 3.49 3.38 0.44", "153 (In2GaZn) 1.85 2.38 2.74 -2.61 2.85 2.73 0.97", "154 (InGa2) 1.84 2.20 4.67 4.34 4.92 4.68 0.52", "155 (In2Zn2) 1.98 2.24 -2.24 -2.18 -2.27 -2.22 0.76", "156 (InGaZn) 1.83 2.08 4.56 4.26 4.72 4.56 0.28", "157 (Ga2Zn) 1.82 1.93 4.88 4.41 5.15 4.90 0.24", "158 (InGaZn2) 1.89 2.25 -1.88 -1.81 -1.94 -1.88 0.18", "159 (InGaZn2) 1.90 2.25 -2.44 -2.37 -2.51 -2.45 0.07", "160 (InGaZn) 1.79 2.05 4.48 4.04 4.74 4.49 0.59", "161 (GaZn2) 1.80 1.91 5.69 5.20 5.90 5.69 0.33", "162 (In2Zn2) 1.94 2.20 -2.63 -2.43 -2.85 -2.62 0.89", "163 (GaZn2) 1.82 1.90 3.52 3.27 3.67 3.52 0.36", "164 (InZn3) 1.98 2.06 -2.71 -2.51 -2.94 -2.70 0.70", "165 (InZn2) 1.92 2.33 1.54 1.55 1.53 1.52 0.30", "166 (In2Zn2) 2.02 2.19 -2.91 -2.69 -3.09 -2.90 0.52", "167 (InGaZn) 1.80 2.09 4.40 4.03 4.61 4.41 0.32"], "mean_size_of_C_Q_MHz": {"all": {"r²SCAN": 3.84, "LAK": 3.59, "HSE06": 4.0, "semicore r²SCAN": 3.85}, "the 54 with 3 metals": {"r²SCAN": 4.75, "LAK": 4.42, "HSE06": 4.95, "semicore r²SCAN": 4.76}, "the 42 with 4 metals": {"r²SCAN": 2.68, "LAK": 2.53, "HSE06": 2.78, "semicore r²SCAN": 2.67}}}, "run_times": ["r²SCAN ground state, with core levels and field gradients, in VASP (168 atoms): 777 s on 16 vCPUs (AMD EPYC).", "LAK ground state, with core levels and field gradients, in VASP (168 atoms): 940 s on 16 vCPUs (AMD EPYC).", "HSE06 ground state, with core levels and field gradients, in VASP (168 atoms): 4,500 s on 16 vCPUs (AMD EPYC).", "semicore r²SCAN ground state, with core levels and field gradients, in VASP (168 atoms): 3,816 s on 16 vCPUs (AMD EPYC)."]}